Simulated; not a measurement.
{"formula": "MgPt(BO3)2", "space_group": "R-3", "property": "elastic stiffness", "method": {"name": "r²SCAN, from the stresses under strains of about 1% with the atoms relaxed, at 0 K", "program": "dft", "known_error": "In our tests of r²SCAN on semiconductors and insulators without moments, the bulk modulus was typically 6% from the measured one (167 crystals), and the shear modulus 4%, mostly too high (57)."}, "notes": ["The constants are the independent ones, in Voigt's notation, with x along a and y in the plane of a and b.", "The first three moduli are a polycrystal's, as Hill's means of Reuss's and Voigt's bounds, and they give the sound speeds and the Debye temperature. The hydrostatic bulk modulus is a single crystal's, in the limit of zero pressure. The minimum conductivity is Cahill's estimate of what vibrations alone would carry in the same solid fully disordered, at high temperature, and isn't the crystal's.", "An elastically stable crystal can still have unstable vibrations.", "The values leave out spin–orbit coupling.", "The remaining notes are on the crystal's structure and ground state.", "In our tests on compounds of Rh, Ir, Pd, Pt or Au with oxygen or a halogen, the gap in r²SCAN was typically 30 to 50% narrower than HSE06's, which may itself be too wide."], "structure": {"cell": {"a": 4.661, "c": 14.709}, "sites": [["Mg", "3a", 0, 0, 0], ["Pt", "3b", 0, 0, 0.5], ["B", "6c", 0, 0, 0.2441], ["O", "18f", 0.0046, 0.2971, 0.2469]], "relaxed_in": "r²SCAN", "starting_structure": "a calculated one, made by putting other elements into a structure from the Materials Project or the Crystallography Open Database and relaxing it with the learned potential PET-OMat"}, "values": {"bulk_modulus_GPa": 165, "shear_modulus_GPa": 91.6, "young_modulus_GPa": 232, "poisson_ratio": 0.27, "elastically_stable": true, "elastic_constants_GPa": {"C11": 370, "C12": 115, "C13": 97.9, "C33": 197, "C44": 80.6, "C14": 33.7, "C15": 10.6}, "density_g_per_cm3": 6.07, "hydrostatic_bulk_modulus_GPa": 157, "bulk_modulus_bounds_GPa": [157, 173], "shear_modulus_bounds_GPa": [83.7, 99.4], "universal_anisotropy_index": 1.0, "bulk_over_shear_modulus": 1.8, "young_moduli_along_x_y_z_GPa": [284, 284, 158], "linear_compressibilities_along_x_y_z_per_TPa": [1.3, 1.3, 3.78], "longitudinal_sound_speed_km_per_s": 6.88, "transverse_sound_speed_km_per_s": 3.89, "mean_sound_speed_km_per_s": 4.32, "debye_temperature_K": 613, "minimum_lattice_thermal_conductivity_W_per_m_K": 1.9}, "ground_state": {"method": "r²SCAN", "program": "dft", "energy_above_hull_meV_per_atom": 1, "magnetic_order": "none"}, "run_times": {"this_property": ["r²SCAN relaxation in a fixed cell for the elastic constants, 4 runs (10 atoms, 200 k-points): from 9 s to 14 s (both of those: 4 steps) on 16 vCPUs (AMD EPYC), summing to 44 s."]}}